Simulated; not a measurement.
{"formula": "GeO2", "space_group": "P4_2/mnm", "property": "the elastic constants, and the bulk, shear and Young's moduli, in a hybrid", "method": {"name": "small strains in a hybrid, starting from the crystal as relaxed in r²SCANh", "program": "dft", "run_in": "r²SCANh", "as_run": ["The DFT code strained the relaxed crystal in r²SCANh. Its stresses are corrected for a coarse k-mesh by runs of r²SCAN."], "in_general": "The crystal is strained slightly along each independent direction, in the hybrid that relaxed it and its own magnetic order. Each cell's atoms are relaxed on a coarse k-mesh, and r²SCAN's change of stress on a fine one corrects for that, except in a magnetic or correlated insulator, or where a strain nearly closes r²SCAN's gap. The moduli are Hill's means at 0 K. The DFT code relaxes the crystal and each strained cell's atoms, and gives the stresses. Our own scripts combine them and fit the constants."}, "notes": ["The DFT code strained the relaxed crystal in r²SCANh. Its stresses are corrected for a coarse k-mesh by runs of r²SCAN."], "values": {"bulk_modulus_in_GPa": 265, "shear_modulus_in_GPa": 156, "Young's_modulus_in_GPa": 392}, "structure": {"cell": {"a": 4.393, "c": 2.859}, "sites": [["Ge", "2a", 0, 0, 0], ["O", "4f", 0.3059, 0.3059, 0]], "relaxed_in": "r²SCANh", "starting_structure": "a measured one from the Crystallography Open Database"}, "notes_on_the_results": {"notes": ["Elastic constants in GPa (atoms relaxed under strains of about 1%, x along a and y in the plane of a and b): C₁₁ = 348, C₁₂ = 195, C₁₃ = 188, C₃₃ = 615, C₄₄ = 165, C₆₆ = 272.", "A polycrystal, by Hill's mean: bulk modulus 265 GPa, shear modulus 156 GPa, Young's modulus 392 GPa, Poisson's ratio 0.25.", "Held at r²SCANh's lattice and not its own, and with its atoms relaxed, r²SCAN gives a bulk modulus of 267 GPa and a shear modulus of 151 GPa."]}, "run_times": {"this_calculation": ["r²SCAN relaxation in a fixed cell for the elastic constants, 5 runs (6 atoms, 320 k-points): from 9 s (3 steps) to 24 s (4 steps) on 4 vCPUs (Intel Xeon), summing to 81 s.", "r²SCANh relaxation in a fixed cell for the elastic constants, 4 runs (6 atoms, 108 k-points): from 25 s (2 steps) to 54 s (3 steps) on 16 vCPUs, summing to 2.8 min.", "r²SCAN single point for the elastic constants, 8 runs (6 atoms): from 1 s (108 k-points) to 3 s (320 k-points) on 4 vCPUs, summing to 19 s.", "Together these used 51 vCPU-minutes."]}}